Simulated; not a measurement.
{"formula": "BiCrSnO6", "space_group": "P4_2nm", "property": "effective masses", "method": {"name": "r²SCAN+U without spin–orbit coupling or phonons, as the bare bands' conductivity masses, averaged over each edge's carriers at 300 K", "program": "The DFT code and BoltzTraP2 26.3.1"}, "notes": ["A carrier's mass is the harmonic mean over directions.", "The distance to the next band is the least at one k-point, among the states within 0.1 eV of the edge.", "Spin–orbit coupling on its heavy atoms can change the masses markedly.", "The moments are held in their order, which a real crystal may have lost at 300 K. Another order, even of nearly the same energy, can halve or double a heavy mass.", "These masses can depend strongly on the U, and with the same U two codes differed by a quarter in one of our tests. Real carriers in such a crystal may hop as small polarons, which are left out.", "The remaining notes are on the crystal's structure and ground state.", "In our tests on oxides, the gap in r²SCAN with a U missed measured ones by 0.5 eV on average, and was about as often too wide as too narrow.", "r²SCAN+U can choose the wrong magnetic order, or give one to a crystal that really has none."], "caution": "Some of these results are doubtful; see the notes after them.", "structure": {"cell": {"a": 4.735, "c": 9.557}, "sites": [["Bi", "2a", 0, 0, 0], ["Cr", "2a", 0, 0, 0.3334], ["Sn", "2a", 0, 0, 0.6674], ["O", "4c", 0.1861, 0.1861, 0.4964], ["O", "4c", 0.1921, 0.1921, 0.1744], ["O", "4c", 0.2016, 0.2016, 0.8306]], "relaxed_in": "r²SCAN+U (U = 1 eV on Cr)", "starting_structure": "a calculated one from the Alexandria database"}, "values": {"electron_mass_mₑ": 0.32, "electron_masses_by_direction_mₑ": {"in the ab plane": 0.32, "along c": 0.34}, "electron_density_of_states_mass_mₑ": 0.31, "effective_density_of_conduction_states_at_300_K_per_cm3": 4.4e+18, "distance_to_the_next_conduction_band_of_its_spin_eV": 0.46, "hole_mass_mₑ": 12, "hole_masses_by_direction_mₑ": {"in the ab plane": 9.1, "along c": 39}, "hole_density_of_states_mass_mₑ": 11, "effective_density_of_valence_states_at_300_K_per_cm3": 9.5e+20, "distance_to_the_next_valence_band_of_its_spin_eV": 0.0}, "ground_state": {"method": "r²SCAN+U", "program": "dft", "energy_above_hull_meV_per_atom": 82, "magnetic_order": "antiferromagnetic"}, "notes_on_the_results": {"notes": ["The gap of these bands, 0.67 eV, is well under HSE06's, 1.88, but HSE06 can overstate the gaps of such compounds, so either may be the nearer.", "The magnetic cell is twice as large as the crystal's primitive cell. That folds the bands, so the next band can be the same one, brought from another wavevector.", "The remaining notes are on the crystal's structure and ground state.", "The ground state's band edges weren't searched for again with spin–orbit coupling, so its gap with that may be too wide."], "on_the_method": {"known_error": "We have no test on magnets or on bands as narrow as its holes', whose masses depend strongly on the functional and the U, and whose real carriers often hop as small polarons."}}, "run_times": {"this_property": ["r²SCAN+U single point with band energies, 7 runs (36 atoms, 100 k-points, spin-polarised): from 30 s (bands at 1 k-point) to 5.2 min (bands at 320 k-points) on 16 vCPUs (AMD EPYC), summing to 14 min.", "BoltzTraP2, band interpolation and Boltzmann transport (36 atoms, 10 bands, 142 irreducible k-points): 7 s on 4 vCPUs (AMD EPYC).", "Together these used 3.6 vCPU-hours."]}}